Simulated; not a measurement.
{"formula": "Ca2YCu2Al7", "space_group": "R-3m", "property": "plasma frequency and Fermi velocity", "method": {"name": "r²SCAN", "program": "The DFT code and BoltzTraP2 26.3.1", "known_error": "In our tests on 28 metals, its plasma frequencies missed the measured ones by 13% in the median and were mostly too high, most of all in the magnets Fe and FeSn, at 1.7 and 2.6 times the measured."}, "notes": ["BoltzTraP2 interpolated the bands from 290 irreducible k-points. The sums over the Fermi surface are at 300 K, without spin–orbit coupling. The plasma frequency is Drude's, unscreened. All electrons are taken to have one mean free path λ, which isn't calculated. Correlations that make electrons heavier are left out."], "structure": {"cell": {"a": 5.507, "c": 25.685}, "sites": [["Ca", "6c", 0, 0, 0.1426], ["Y", "3a", 0, 0, 0], ["Cu", "6c", 0, 0, 0.335], ["Al", "3b", 0, 0, 0.5], ["Al", "18h", 0.1649, 0.8351, 0.2568]], "relaxed_in": "r²SCAN", "starting_structure": "a calculated one from the Open Quantum Materials Database"}, "values": {"plasma_frequency_eV": 4.1, "rms_fermi_velocity_1e5_m_per_s": 5.78, "resistivity_times_mean_free_path_1e-16_ohm_m2": 17.9, "lowest_plasma_frequency_eV": 3.16, "highest_plasma_frequency_eV": 4.5, "resistivity_times_mean_free_path_along_best_axis_1e-16_ohm_m2": 14.9, "resistivity_times_mean_free_path_along_worst_axis_1e-16_ohm_m2": 30.4}, "ground_state": {"method": "r²SCAN", "program": "dft", "energy_above_hull_meV_per_atom": 17, "magnetic_order": "none"}, "notes_on_the_results": {"notes": ["The plasma frequency is 4.50 eV in the ab plane and 3.16 along c, with a root mean square of 4.10. On their own k-mesh, these sums have 0.36 states per eV and atom at the Fermi level.", "The resistivity times λ is 14.9 × 10⁻¹⁶ Ω m² in the ab plane and 30.4 along c, with a harmonic mean of 17.9."]}, "run_times": {"this_property": ["r²SCAN single point with band energies (12 atoms, 196 k-points, bands at 48 k-points): 18 s on 4 vCPUs (AMD EPYC).", "r²SCAN single point with band energies, 4 runs (12 atoms, 196 k-points): from 10 s (bands at 132 k-points) to 21 s (bands at 320 k-points) on 16 vCPUs (AMD EPYC), summing to 58 s.", "BoltzTraP2, band interpolation and Boltzmann transport, 3 runs (12 atoms, 6 bands): from 7 s (48 irreducible k-points) to 8 s (132 irreducible k-points) on 4 vCPUs (AMD EPYC), summing to 22 s.", "Together these used 18 vCPU-minutes."]}}